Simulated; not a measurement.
{"series": "infrared bands: recombinative desorption, as the site changes (reaction: H* + H* → H₂(g); crystal: Si; face: (001)-2×1; cover of the other sites: none; site's atoms: Si and Ge)", "what_changes": "the site", "about": "These values are gathered from the members' own records, and the series may have further members that aren't given here. A pair of members is compared in the methods that have both. The methods disagree on it if two put it in opposite orders, each by more than any stated margin, and it's otherwise too close to tell if one is within that margin. Signs are counted likewise. A percentage is null where the mean size is within the margin. Agreement between methods doesn't show that they're right.", "quantities": [{"quantity": "the harmonic wavenumber of the mean A–H stretch of AH, before the step, in cm⁻¹", "methods_and_checks": ["Plane-wave PAW DFT on slabs in VASP 6.6.1, with each method's force constants at its own minimum, for the atoms around the named group alone. In the quantity's name, M stands for an added group's central atom, A for one of the face's own atoms other than C, N, O or a chalcogen, and Hal for a halogen. A mean is over r²SCAN+rVV10's modes of that motion, by our code's assignment, whatever their phase or intensity, so neither it nor a highest mode need be where a member's band peaks. The other methods' modes are matched to those. Anharmonicity, which these values lack, lowers a stretch of H by about 4%, or more if it's hydrogen-bonded. Against 31 measured bands of groups on semiconductors, r²SCAN+rVV10's wavenumbers (with anharmonicity for stretches of H, and otherwise harmonic) are a median 0.6% off, or 12 cm⁻¹, with 12 too high. 30 are within 6%, and the worst is 7% off. Of 23 differences of 20 cm⁻¹ or more between like bands, 23 have the right sign, and their median error is 30%. That passed our marks, which were a median of 2.5%, nine in ten within 6%, four signs in five, and differences to 50%."], "members": [{"member": "at neighbouring atoms of two dimers in one row (Si–H and Ge–H)", "note": "Here it mixes the Ge–H stretch of GeH on three Si (50%) and the Si–H stretch of SiH on three Si (50%).", "r²SCAN+rVV10": 2125.0, "rev-vdW-DF2": 2037.0, "PBEsol": 2061.0}, {"member": "at the two atoms of one dimer (Si–H and Ge–H)", "note": "Here it mixes the Ge–H stretch of GeH on three Si (50%) and the Si–H stretch of SiH on Ge and two Si (50%).", "r²SCAN+rVV10": 2123.0, "rev-vdW-DF2": 2037.0, "PBEsol": 2057.0}], "agreement": {"margin": 10.0, "all methods": {"on_each_member's_sign": {"agree": 2, "disagree": 0}, "on_each_pair's_order": {"agree": 0, "disagree": 0, "too_close_to_tell": 1}}, "rev-vdW-DF2 against r²SCAN+rVV10": {"on_each_member's_sign": {"agree": 2, "disagree": 0}, "on_each_pair's_order": {"agree": 0, "disagree": 0, "too_close_to_tell": 1}, "mean_difference": -87.0, "mean_absolute_difference_as_percent_of_the_mean_size": 4.1, "mean_absolute_difference_in_changes_between_members_as_percent_of_their_mean_size": null}, "PBEsol against r²SCAN+rVV10": {"on_each_member's_sign": {"agree": 2, "disagree": 0}, "on_each_pair's_order": {"agree": 0, "disagree": 0, "too_close_to_tell": 1}, "mean_difference": -65.0, "mean_absolute_difference_as_percent_of_the_mean_size": 3.1, "mean_absolute_difference_in_changes_between_members_as_percent_of_their_mean_size": null}}}]}